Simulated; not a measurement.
{"formula": "InP", "space_group": "F-43m", "property": "the elastic constants, and the bulk, shear and Young's moduli", "method": {"name": "small strains, starting from the crystal as relaxed in AM05", "program": "VASP 6.6.1", "run_in": "AM05", "as_run": ["VASP strained the relaxed crystal, in AM05."], "in_general": "The cell is strained slightly along each independent direction, its atoms are relaxed, and the elastic constants are read from the stresses, in the ground state's own method and magnetic order. The moduli are Hill's means for a dense polycrystal at 0 K. They say how a perfect crystal gives at first, and nothing of when it yields or breaks. Our DFT code, VASP or ABINIT gives the forces and stresses, and our own scripts fit the constants to them. Outside our DFT code they also relax the atoms, and they correct VASP's stress for its cutoff."}, "notes": ["VASP strained the relaxed crystal, in AM05."], "structure": {"cell": {"a": 5.886}, "sites": [["In", "4a", 0, 0, 0], ["P", "4c", 0.25, 0.25, 0.25]], "relaxed_in": "AM05", "starting_structure": "a measured one from the Crystallography Open Database"}, "values": {"bulk_modulus_in_GPa": 65, "shear_modulus_in_GPa": 33, "Young's_modulus_in_GPa": 85}, "notes_on_the_results": {"notes": ["Elastic constants in GPa (atoms relaxed under strains of about 1%): C₁₁ = 93.8, C₁₂ = 50.5, C₄₄ = 44.3.", "A polycrystal, by Hill's mean: bulk modulus 64.9 GPa, shear modulus 33.3 GPa, Young's modulus 85.2 GPa, Poisson's ratio 0.28."]}, "run_times": {"this_calculation": ["The learned potential PET-OMat, finite-difference Hessian to precondition DFT's relaxation, 2 runs (2 atoms): 11 s each on 4 vCPUs (AMD EPYC).", "VASP, AM05 relaxation in a fixed cell for the elastic constants, 2 runs (2 atoms, 1,024 k-points): 38 s (2 steps) and 55 s (3 steps) on 16 vCPUs (AMD EPYC).", "Together these used 26 vCPU-minutes."]}}